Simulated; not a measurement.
{"formula": "SrRh3Sb2", "space_group": "C2/m", "property": "orbital make-up of the electronic states", "method": {"name": "r²SCAN, with Löwdin's projections of the states", "program": "our DFT code", "known_error": "In our tests on 61 crystals, our DFT code and VASP agreed within 0.05 eV on a centre and 1 point on a share nine times in ten, but another choice of orbitals often changes a share by 10 to 60% of itself, and typically moves a centre by 0.1 eV, or by 0.3 for an early metal's d and 0.7 for a metal's p."}, "notes": ["Our DFT code projects the states on free atoms' orbitals, made orthogonal by Löwdin's method, and our own script averages over energy, so counts and shares are approximate.", "A shell's centre is the mean energy of the middle 80% of its filled states, over all its element's atoms, and its marks are the means around their 10% and 90% points. Its count includes its share of the bonds, so a formally empty shell has one too.", "Energies are from the Fermi level, and states are counted down to −12 eV, or −17 for Sb 5s and Sb 5p. A shell may have gaps between its marks, so its centre is a mean and needn't be a level. Weight in a distant band can pull a mark far out, and the centre too.", "Densities of states are of both spins, and are converged to about 5%, except beside narrow peaks and in dips. Those at the Fermi level are averaged over about 0.1 eV, so beside a steep edge they take in its tail.", "The rest of the states lies in shells that aren't named, such as most elements' outer s, or in no orbital, as between the atoms. Most metals' empty p shells aren't projected on, so their neighbours' counts and shares take in part of that weight.", "The empty d shell of Sr is projected on for the shares, and not for the counts.", "The d shell of Sr is wide enough to take in part of the neighbours' states, so its weight at the Fermi level can be too high.", "These states are calculated without spin–orbit coupling, which would split Sb 5p."], "structure": {"cell": {"a": 17.252, "b": 4.23, "c": 10.403, "beta": 106.78}, "sites": [["Sr", "2a", 0, 0, 0], ["Sr", "4i", 0.1625, 0, 0.7059], ["Rh", "2d", 0, 0.5, 0.5], ["Rh", "4i", 0.045, 0, 0.3342], ["Rh", "4i", 0.214, 0, 0.3927], ["Rh", "4i", 0.3207, 0, 0.0353], ["Rh", "4i", 0.3773, 0, 0.7932], ["Sb", "4i", 0.1929, 0, 0.1261], ["Sb", "4i", 0.3596, 0, 0.5428], ["Sb", "4i", 0.4646, 0, 0.2235]], "relaxed_in": "r²SCAN", "starting_structure": "a calculated one from the Alexandria database"}, "values": {"filled_shells": {"Rh 4d": {"electrons_per_atom": 8.5, "centre_eV": -2.28, "lower_mark_eV": -4.4, "upper_mark_eV": -0.8}, "Sb 5s": {"electrons_per_atom": 1.6, "centre_eV": -10.12, "lower_mark_eV": -11.1, "upper_mark_eV": -5.8}, "Sb 5p": {"electrons_per_atom": 3.5, "centre_eV": -3.77, "lower_mark_eV": -5.5, "upper_mark_eV": -1.0}}, "states_at_the_fermi_level_per_eV_per_atom": 0.5, "mean_states_per_eV_per_atom_in_ranges_from_the_fermi_level": {"−1.5 to 0 eV": 1.06, "−0.3 to 0 eV": 0.54, "0 to 0.3 eV": 0.46, "0 to 1.5 eV": 0.46}, "shares_at_the_fermi_level_percent": {"Rh 4d": 63, "Sb 5p": 21, "Sr 4d": 8, "Sb 5s": 2, "the rest": 6}, "states_at_the_fermi_level_per_eV_per_atom_of_its_element": {"Sr 4d": 0.25, "Rh 4d": 0.62, "Sb 5s": 0.023, "Sb 5p": 0.32}}, "ground_state": {"method": "r²SCAN", "program": "our DFT code", "energy_above_hull_meV_per_atom": 0, "magnetic_order": "none"}, "notes_on_the_results": {"notes": ["Within 1.5 eV of the Fermi level the density of states, per eV and atom and averaged over about 0.1 eV, is highest (1.77) at −1.20 eV. Within 1.5 eV of the Fermi level it is lowest (0.31) at +0.40 eV."]}, "run_times": {"this_property": ["Our DFT code, r²SCAN single point with density of states, 2 runs (18 atoms, 324 k-points, 1,792-point k-mesh for the density of states): 4.6 to 4.9 min each on 16 vCPUs (AMD EPYC).", "Of these, the runs added for the analysis of the shells used 73 vCPU-minutes.", "Of these, the runs added for the analysis of the Fermi level used 79 vCPU-minutes."]}}